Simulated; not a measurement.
{"formula": "Cs2PuBr6", "space_group": "Fm-3m", "property": "altermagnetism and spin splitting", "method": {"name": "r²SCAN+U (U = 1 eV on Pu)", "program": "dft", "known_error": "Its classing of a given order agreed with a second analysis for all 137 antiferromagnets in our tests, so it is as sure as the calculated order and structure."}, "notes": ["In the calculated order, spins are opposed in half of the Pu–Pu pairs at 7.90 Å and in all at 11.18 Å. The real crystal's pattern can be another.", "The values leave out spin–orbit coupling.", "The remaining notes are on the crystal's structure and ground state.", "The moments on plutonium are the spins alone, without the orbital moment, which opposes the spin and is usually as large or larger. The real moments on plutonium, and their order, may be quite different, or they may vanish.", "An order of f orbitals can distort a crystal far more here than it really does.", "r²SCAN+U can choose the wrong magnetic order, or give one to a crystal that really has none."], "caution": "The crystal's structure or ground state is in some doubt; see the notes after the results.", "values": {"is_altermagnet": false, "largest_spin_moment_within_a_sphere_μB": 4.03}, "structure": {"cell": {"a": 11.175}, "sites": [["Cs", "8c", 0.25, 0.25, 0.25], ["Pu", "4a", 0, 0, 0], ["Br", "24e", 0.2471, 0, 0]], "relaxed_in": "r²SCAN+U (U = 1 eV on Pu)", "starting_structure": "a calculated one from the Alexandria database"}, "ground_state": {"method": "r²SCAN+U", "program": "dft", "energy_above_hull_meV_per_atom": 0, "magnetic_order": "antiferromagnetic"}, "notes_on_the_results": {"notes": ["It isn't an altermagnet, since a translation takes one spin's atoms to the other's, which makes the two spins' bands the same at every k-point. None of the orders that were searched is one.", "The remaining notes are on the crystal's structure and ground state.", "The spins lie 7.9 Å or more apart and hardly couple, so they would be paramagnetic at all but the lowest temperatures.", "An order of the f orbitals strains the crystal by up to 1.1% and shifts atoms by up to 0.02 Å, which is averaged out in the structure that is given."]}}